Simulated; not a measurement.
{"formula": "Al4Sb3As", "space_group": "P-43m", "property": "relaxed structure and formation energy", "method": {"name": "r²SCAN+rVV10", "program": "dft", "known_error": "On compounds with a large volume per atom in our tests, it missed measured formation enthalpies by 0.06 eV per atom and volumes by 1.7% on average. Its competing phases and elements may have used one too. Put on one zero, their energies agreed within 0.13 meV per atom in nine of ten, but about one magnetic run in fifty ended in another state."}, "notes": ["A learned potential took the relaxation's first steps, and DFT finished it. No distortion of lower symmetry was looked for, except any that an order of spins or orbitals brings, so the crystal may be unstable against one.", "The values with spin–orbit coupling rest on a further run, with no atom moved. All the others leave it out.", "The hull is built from a list of measured and predicted phases of these elements, in the same method. Most of those were relaxed by a learned potential and then loosely by DFT, which in a few left the potential's cell as it was.", "The formation energy is relative to fcc Al, rhombohedral Sb and grey As.", "Our list of phases has no other structure of this formula, so none was compared.", "Without spin–orbit coupling, a narrow gap in r²SCAN+rVV10 of a compound of Sb, Te, Hg or Tl can be too wide as well as too narrow.", "With spin–orbit coupling a gap in r²SCAN+rVV10 is usually too narrow, so it needn't be nearer the real one than the gap without."], "structure": {"cell": {"a": 6.035}, "sites": [["Al", "4e", 0.2402, 0.2402, 0.2402], ["Sb", "3c", 0, 0.5, 0.5], ["As", "1a", 0, 0, 0]], "relaxed_in": "r²SCAN+rVV10", "before_relaxation": {"source": "an ordered model of a disordered alloy, made by putting other elements into a structure from the Materials Project or the Crystallography Open Database and relaxing it with the learned potential PET-OMat", "space_group": "P-43m", "cell": {"a": 6.109}, "sites": [["Al", "4e", 0.2403, 0.2403, 0.2403], ["Sb", "3c", 0, 0.5, 0.5], ["As", "1a", 0, 0, 0]]}}, "values": {"formation_energy_eV_per_atom": -0.305, "energy_above_hull_meV_per_atom": 25, "cohesive_energy_eV_per_atom": 3.61, "band_gap_eV": 1.14, "gap_is_direct": false, "least_direct_gap_eV": 1.27, "density_g_per_cm3": 4.14, "volume_Å3_per_atom": 27.48, "magnetic_order": "none", "formation_energy_with_spin_orbit_eV_per_atom": -0.304, "band_gap_with_spin_orbit_eV": 0.96, "least_direct_gap_with_spin_orbit_eV": 1.09, "dimensions_of_bonding": 3, "is_polar": false, "nearest_neighbours_Å": {"Al–As": 2.51, "Al–Sb": 2.65}, "neighbours": {"Al": "1 As at 2.51 Å and 3 Sb at 2.65 Å", "Sb": "4 Al at 2.65 Å [tetrahedron, angles 107 to 114°]", "As": "4 Al at 2.51 Å [AsAl₄ tetrahedron]"}, "lowest_mixture_of_other_formulas": [{"formula": "AlSb", "space_group": "F-43m", "share_of_atoms": 0.75, "formation_energy_eV_per_atom": -0.238, "structure_is_from": "the Materials Project"}, {"formula": "AlAs", "space_group": "F-43m", "share_of_atoms": 0.25, "formation_energy_eV_per_atom": -0.608, "structure_is_from": "the Materials Project"}], "energy_above_that_mixture_meV_per_atom": 25}, "notes_on_the_results": {"notes": ["No moments survive from a start with parallel spins.", "The band gap is indirect, from Γ to R. The least direct gap lies at Γ."]}, "run_times": {"relaxation_and_ground_state": ["The learned potential PET-MAD, first guess at the structure, which DFT may not use (8 atoms): 10 s on 4 vCPUs (Intel Xeon).", "r²SCAN+rVV10 single point, 3 runs (8 atoms): from 5 s (32 k-points) to 10 s (256 k-points) on 4 vCPUs (AMD EPYC), summing to 22 s.", "r²SCAN+rVV10 relaxation (8 atoms, 54 k-points, 5 steps): 10 s on 4 vCPUs (AMD EPYC).", "r²SCAN+rVV10 single point with band energies, 2 runs (8 atoms, 54 k-points): 5 s (bands at 4 k-points) and 8 s (bands at 19 k-points) on 4 vCPUs (AMD EPYC).", "r²SCAN+rVV10+SOC single point with band energies (8 atoms, 32 k-points, bands at 7 k-points): 10 s on 4 vCPUs (AMD EPYC).", "r²SCAN+rVV10+SOC single point with band energies (8 atoms, 32 k-points, with a search for the band edges over many further k-points): 6 s on 16 vCPUs (AMD EPYC).", "Together these used 5.9 vCPU-minutes."]}}